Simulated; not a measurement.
{"formula": "RbAgAl2Cl8", "space_group": "P-3", "property": "band gap", "method": {"name": "HSE06, without phonons or spin–orbit coupling, but for the values that name the coupling", "program": "dft"}, "values": {"band_gap_eV": 5.34, "gap_type": "indirect", "valence_top_at": "M", "conduction_bottom_at": "Γ", "least_direct_gap_eV": 5.45, "least_direct_gap_at": "Γ", "band_gap_with_spin_orbit_eV": 5.31}, "structure": {"cell": {"a": 6.304, "c": 9.164}, "sites": [["Rb", "1a", 0, 0, 0], ["Ag", "1b", 0, 0, 0.5], ["Al", "2d", "1/3", "2/3", 0.2473], ["Cl", "2d", "1/3", "2/3", 0.0133], ["Cl", "6g", 0.0057, 0.3451, 0.3184]], "relaxed_in": "r²SCAN+rVV10", "starting_structure": "a calculated one from the Alexandria database"}, "ground_state": {"method": "r²SCAN+rVV10", "program": "dft", "energy_above_hull_meV_per_atom": 0, "band_gap_eV": 4.32, "magnetic_order": "none"}, "notes_on_the_results": {"notes": ["The gap with spin–orbit coupling is HSE06's, less the 0.03 eV that the coupling takes from the gap in r²SCAN on this structure."], "on_the_method": {"known_error": "In our tests on ten ionic halides to which it gave 4 to 6 eV, HSE06 was 1.1 to 2.6 eV narrower than the measured band gap."}}, "run_times": {"this_property": ["HSE06 single point with band energies (12 atoms, 18 k-points, bands at 2 k-points): 14 s on 16 vCPUs (Intel Xeon).", "r²SCAN single point, 2 runs (12 atoms): 6 s (36 k-points) and 14 s (150 k-points) on 4 vCPUs (Intel Xeon).", "r²SCAN single point with band energies, 2 runs (12 atoms, 36 k-points): 10 s (bands at 10 k-points) and 18 s (bands at 39 k-points) on 4 vCPUs (Intel Xeon).", "r²SCAN+SOC single point with band energies (12 atoms, 36 k-points, with a search for the band edges over many further k-points): 8 s on 16 vCPUs (Intel Xeon).", "Together these used 9.1 vCPU-minutes.", "Of these, the runs added for a study of the band edges with spin–orbit coupling (methods run: r²SCAN, r²SCAN+SOC) used 5.3 vCPU-minutes.", "A calculation may also rest on runs that weren't added for it."]}}